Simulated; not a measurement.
{"film": "amorphous Al–Sn–Zn oxide (Al:Sn:Zn = 1:2:4)", "defect": "an oxygen vacancy", "series": "Oxygen vacancies in amorphous Al–Sn–Zn oxide (Al:Sn:Zn = 1:2:4), from site to site", "method": "Plane-wave PAW DFT in our DFT code, at the one k-point (¼, ¼, ¼) and at the film's own fixed lattice. r²SCAN found the structures, with the middle of a smooth cutoff at 330 eV in the searches and then at 540 eV. HSE06, DD-PBE0 and HISS are single points at those structures, at 510 eV. DD-PBE0 has 1/ε∞ = 0.287 of exact exchange, by the film's calculated ε∞, and HISS is a double range-separated hybrid. An even number of electrons was relaxed without spin, and then tested for a lower magnetic state in r²SCAN, but in the hybrids only at saddles with a narrow gap. \"HSE06, relaxed\" is no single point, but has each structure converged again in HSE06. At each charge DFT relaxed starting structures about the site, and for a full shell that stayed there a learned potential proposed more. The lowest form at the site was taken, which needn't be the lowest in the cell. Where hops were searched, it then settled, step by step, into any lower minimum that it reaches with its electrons kept, either over less than 0.2 eV or, if that minimum is no hop away, by a way no higher than its lowest hop. Values are for the settled form unless they say otherwise. A vacancy lies at that O site of the perfect film which is left over when all O are matched to those by the least movement, so it can move while trapped electrons stay on some of the same metals. An ionised one often settles at another site, and its main level then includes that move. Annealing, which wasn't done, would let an ionised one find lower sites and the glass close up further about it, and so raise its levels. Where no other start held two electrons, some moved metals or an O by 1 to 3 Å to make room for them, and how fast such a form arises is unknown. A formation energy has the Fermi level at the conduction edge, counts O from ½O₂ and H from ½H₂ at rest, and has Kumagai and Oba's correction for a charge's images. A level (q/q′) is the Fermi level at which those charges tie. Levels are counted from the same method's conduction edge in the perfect cell, with its atoms at rest, so a negative one is in the gap and a positive one in the band. That edge is at Γ, from a 2×2×2 mesh. Electrons that spread over more than a quarter of the atoms are the band's, and give no value. Atoms' shares and charges, lengths and harmonic wavenumbers are r²SCAN's. A free energy adds the ideal gas and three modes for each atom that comes or goes, and no other change in the film's vibrations or edges. To see whether the glass itself had relaxed, each full shell's form was undone, with any missing O put back in the best of up to 25 holes. A form one hop away wasn't, and may include such a gain. It's the end of one of the lowest few hops, and others may end lower. A metal counts as bonded to O and to H within 2.35 and 2.2 Å for Al, 2.6 and 2.35 Å for Sn and 2.5 and 2.25 Å for Zn. A bond to O is broken or made if it passes that by 0.15 Å on both sides. Coordinates are in Å from the O, the vacant site, the H or the middle of two H.", "film's_making": "The film is modelled by 6 cubic and periodic cells of 165 atoms, with no surface and no hydrogen of their own. They're fully oxidised (Al at +3, Sn at +4, Zn at +2), so no cation dopes them, and they have no carriers. A learned potential cooled each from a melt, at 30 K/ps from 1,900 to 700 K, at no pressure. Its cations began mixed at random, and cells so small can't show whether they would separate. r²SCAN relaxed the cells to zero pressure, though a cube keeps a shear stress, mostly of 1 to 2 GPa, and aged them: it put a vacancy (neutral, and +2) or a proton at each O, or a hydride beside each metal atom, relaxed, undid that and relaxed again, and kept forms that were over 0.04 eV lower with no O–O or metal–metal bond. A wider search can still find lower ones. A sputtered or ALD film isn't made so, and its structure may differ.", "known_errors": "A random sample of defects was repeated, across some tens of amorphous oxides of In or Sn with various other cations. At the same structures, 34 r²SCAN levels differed in VASP by 0.03 eV, and 70 formation energies by 0.05 (root mean squares; 2 and 4% of the gap). From each method's conduction edge, 136 levels lay on average 0.53 eV higher in r²SCAN than in the RPA with G₀W₀'s edge, and 0.38 higher in HSE06 (20 and 14% of G₀W₀'s gap). DD-PBE0's and HISS's differed from the RPA's by 2 and 4% of it (root mean squares), though their gaps are 19 and 23% wider. None of those was a one-electron level, or that of a hydroxyl's own search. The following tests are of the same methods in amorphous In–Ga–Zn oxides, and not in this film. At 34 sites r²SCAN's search was repeated with twice the effort and another seed. Of their 60 forms, 49 kept their energy within 0.05 eV. Seven came out lower, by up to 0.4 eV (about 30% of r²SCAN's gap), and four higher, by up to 0.75. Forms in five compositions were relaxed again in cells eight times as large, in r²SCAN at the lower cutoff and with no new search. Some bare vacancies then gave their electrons to the band, and fell by 0.4 to 1.5 eV (30% of r²SCAN's gap or more), so the small cell can hold forms that a film wouldn't. They were all three neutral ones whose filled level lay within 0.3 eV of the conduction edge, three of 13 from there to 0.7, and seven of nine at +1 within 0.6, but none of 13 deeper forms. With electrons kept at the defect, 39 levels moved by 0.05 eV (root mean square; 4% of that gap), and 81 formation energies by 0.06, but 20 others, in which more than five atoms move over 0.5 Å, by 0.18 (15%). Where the ionised vacancy barely stays at its site, how far it settles depends on the search. ", "lab_check": "Nothing that this method gives for defects in this film has been checked against measurements. Against six measured amorphous oxides with Sn or Mg, HSE06's gaps were on average 31% too narrow, and HISS's and DD-PBE0's 12 and 15% off (root mean squares). What follows is of the same method in oxides of In, Ga and Zn alone. We found no measured thermodynamic level or formation energy of this defect in an amorphous film, so those and their trends with composition are unchecked. In crystalline ZnO, each method makes the vacancy deep, with no stable +1 charge, as is observed. Its filled level's depth there was 32% (1.0 eV) less than its absorption peak's energy in HSE06, which misses our bar of 0.8 eV, and 9 to 11% less in DD-PBE0 and HISS. With no bar set, 53 neutral vacancies' filled levels in amorphous InGaZnO₄ were compared with the mean optical depths of states in two sorts of transistor, which were put down to vacancies only by comparison with DFT. On average HSE06's were 17 and 31% too shallow, DD-PBE0's 36 and 13% too deep, and HISS's within 15%. HSE06's gap of amorphous InGaZnO₄ is 21% under measured ones, and DD-PBE0's and HISS's are 8 to 9% over.", "cell": {"atoms": "Al10 Sn20 Zn40 O95", "side_Å": 12.59, "film's_density_g/cm³": 5.56}, "site": "cell 4, site 123 (Sn2Zn), an O that was chosen at random, apart from its cell's others", "that_O_in_the_perfect_film": {"its_metals_(and_how_many_O_each_has)": "Zn at 2.00 Å (4 O), Sn at 2.03 Å (6 O), Sn at 2.13 Å (6 O)", "Bader_charge_e": -1.3, "electron's_potential_energy_over_the_mean_at_O_eV": -0.12, "atoms_within_3.5_Å_xyz": "O 0.00 0.00 0.00; Zn -0.40 1.36 -1.41; Sn 0.39 1.30 1.51; Sn -0.31 -2.10 0.19; Zn 2.68 -0.21 -0.05; O -0.32 2.71 0.12; O 1.91 -1.89 0.62; O 0.07 -2.15 -1.77; O 2.30 1.62 0.79; O -0.51 -2.04 2.21; O -1.49 1.13 2.42; O 2.38 0.35 -1.94; O 1.01 0.03 3.05; Zn 1.11 -0.90 -2.91; O -1.97 1.01 -2.38; O -3.31 -0.15 -0.08"}, "cell's_gap_eV": {"r²SCAN": 1.6, "HSE06": 2.72, "DD-PBE0": 3.79, "HISS": 3.67, "HSE06, relaxed": 2.78}, "calculated_static_permittivity_in_the_correction": 12.4, "charges": [{"charge": "+2", "starting_structures": "28, of which 4 went to another place or bonding", "film's_change": {"furthest_move": "O by 0.78 Å", "move_over_0.5_Å": "1 O and 1 Sn", "bonds_broken": "2 Zn–O", "bonds_made": "3 Zn–O"}, "atoms_within_3.5_Å_xyz": "Sn 0.44 1.43 1.64; Zn -0.21 1.43 -1.70; O 1.69 0.56 -1.67; O -0.33 2.45 0.05; Zn 2.67 -0.25 -0.10; O 1.78 -1.96 0.52; O -0.07 -2.14 -1.66; Sn -0.57 -2.72 0.15; O 2.29 1.59 0.87; O -1.49 1.09 2.33; O -0.63 -2.13 2.06; O 0.94 -0.05 2.94; O -1.87 0.90 -2.31; Zn 1.26 -1.11 -2.80; O -3.31 -0.26 -0.10", "formation_energy_eV": {"r²SCAN": 4.62, "HSE06": 4.86, "DD-PBE0": 5.85, "HISS": 6.05, "HSE06, relaxed": 4.92}, "of_which_the_images'_correction_in_r²SCAN_eV": 0.46, "a_lower_form_one_hop_away": {"hop": "the vacancy moves", "barrier_in_r²SCAN_eV": 0.43, "formation_energy_eV": {"r²SCAN": 3.75, "HSE06": 4.0, "DD-PBE0": 4.96, "HISS": 5.05, "HSE06, relaxed": 4.06}}}, {"charge": "+1", "starting_structures": "4", "trapped_electrons": {"of_the_highest_filled_level": "Sn with 5 O has 37% (and gains 0.64 e)"}, "film's_change": {"furthest_move": "O by 1.57 Å", "move_over_0.5_Å": "5 O, 4 Zn and 1 Sn", "bonds_broken": "2 Sn–O and 6 Zn–O", "bonds_made": "4 Sn–O and 5 Zn–O"}, "trapped_electrons'_Kohn–Sham_level_eV": {"r²SCAN": -1.22, "HSE06": -1.92, "DD-PBE0": -2.91, "HISS": -2.61, "HSE06, relaxed": -1.91}, "formation_energy_eV": {"r²SCAN": 4.26, "HSE06": 4.36, "DD-PBE0": 4.91, "HISS": 5.24, "HSE06, relaxed": 4.39}, "of_which_the_images'_correction_in_r²SCAN_eV": 0.12}, {"charge": "0", "starting_structures": "34", "trapped_electrons": {"of_the_highest_filled_level": "Sn with 4 O has 34% (and gains 1.10 e)"}, "film's_change": {"furthest_move": "O by 1.66 Å", "move_over_0.5_Å": "6 O, 5 Zn and 1 Sn", "bonds_broken": "1 Sn–O and 6 Zn–O", "bonds_made": "4 Sn–O and 5 Zn–O"}, "atoms_within_3.5_Å_xyz": "Sn 0.42 1.03 1.30; O -0.11 -2.15 -1.52; O -0.37 2.67 0.09; Sn -0.54 -2.78 0.26; O 1.82 -2.20 0.62; O -1.46 1.06 2.40; Zn -0.74 2.25 -1.86; Zn 2.89 -0.95 -0.51; O -0.66 -2.19 2.15; O -2.02 0.98 -2.25; Zn 1.09 0.00 -3.16; O 2.74 0.34 -1.92; O 0.99 -0.26 3.24; O -3.41 -0.23 -0.04; O 0.89 1.93 -2.74", "trapped_electrons'_Kohn–Sham_level_eV": {"r²SCAN": -0.95, "HSE06": -1.64, "DD-PBE0": -2.6, "HISS": -2.24, "HSE06, relaxed": -1.69}, "formation_energy_eV": {"r²SCAN": 3.64, "HSE06": 3.44, "DD-PBE0": 3.53, "HISS": 3.92, "HSE06, relaxed": 3.43}}], "level_(+2/0)_from_the_conduction_edge_eV": {"r²SCAN": -0.49, "HSE06": -0.71, "DD-PBE0": -1.16, "HISS": -1.06, "HSE06, relaxed": -0.74}, "that_level_with_the_lower_forms_one_hop_away_eV": {"r²SCAN": -0.05, "HSE06": -0.28, "DD-PBE0": -0.71, "HISS": -0.56, "HSE06, relaxed": -0.31}, "stable_charge_at_the_conduction_edge,_before_any_hop": {"r²SCAN": "0", "HSE06": "0", "DD-PBE0": "0", "HISS": "0", "HSE06, relaxed": "0"}, "those_methods_agree_on_it": true, "levels_with_every_charge_at_the_chosen_site_eV": {"(+2/+1)": {"r²SCAN": -0.37, "HSE06": -0.5, "DD-PBE0": -0.94, "HISS": -0.81, "HSE06, relaxed": -0.53}, "(+1/0)": {"r²SCAN": -0.61, "HSE06": -0.92, "DD-PBE0": -1.37, "HISS": -1.32, "HSE06, relaxed": -0.96}}, "correlation_energy_U_there,_the_second_electron's_level_less_the_first's_eV": {"r²SCAN": -0.25, "HSE06": -0.42, "DD-PBE0": -0.44, "HISS": -0.51, "HSE06, relaxed": -0.43}, "notes": ["At charge 0, the film doesn't go back once the defect is undone, but in r²SCAN stays 0.81 eV over where it began."], "note_on_the_runs": "A run of rough relaxations has up to four, with the time of all and the steps of the longest.", "run_times": ["rough r²SCAN relaxations of a search, in our DFT code, 31 runs (164 to 165 atoms): 97 to 1,212 s each on 4 vCPUs (AMD EPYC, Intel Xeon).", "relaxations with a learned potential, and not DFT, 2 runs (164 atoms): 6 to 7 s each on one shared H100.", "r²SCAN relaxation and single point, in our DFT code, 6 runs (164 to 165 atoms): 152 to 782 s each on 8 vCPUs (AMD EPYC, Intel Xeon).", "single points in HSE06, DD-PBE0, HISS, with the search for lower states, in our DFT code, 4 runs (164 to 165 atoms): 38 to 92 s each on one H100.", "HSE06 relaxation and single point, in our DFT code, 4 runs (164 to 165 atoms): 22 to 44 s each on one H100.", "the molecule O₂ in each method, in our DFT code (2 atoms): 88 s on one H200.", "r²SCAN force constants by finite differences, in our DFT code (165 atoms): 194 s on 8 vCPUs (AMD EPYC).", "single points in r²SCAN, HSE06, DD-PBE0, HISS, with the search for lower states, in our DFT code (165 atoms): 110 s on one H100.", "single points in HSE06, with the search for lower states, in our DFT code (165 atoms): 36 s on one H100."]}